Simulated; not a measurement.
{"formula": "IrAs3", "space_group": "Im-3", "property": "the elastic constants, and the bulk, shear and Young's moduli", "method": {"name": "small strains, starting from the crystal as relaxed in SCAN", "program": "VASP 6.6.1", "run_in": "SCAN", "as_run": ["VASP strained the relaxed crystal, in SCAN."], "in_general": "The cell is strained slightly along each independent direction, its atoms are relaxed, and the elastic constants are read from the stresses, in the ground state's own method and magnetic order. The moduli are Hill's means for a dense polycrystal at 0 K. They say how a perfect crystal gives at first, and nothing of when it yields or breaks. Our DFT code, VASP or ABINIT gives the forces and stresses, and our own scripts fit the constants to them. Outside our DFT code they also relax the atoms, and they correct VASP's stress for its cutoff."}, "notes": ["VASP strained the relaxed crystal, in SCAN."], "values": {"bulk_modulus_in_GPa": 150, "shear_modulus_in_GPa": 100, "Young's_modulus_in_GPa": 245}, "structure": {"cell": {"a": 8.468}, "sites": [["Ir", "8c", 0.25, 0.25, 0.25], ["As", "24g", 0, 0.1458, 0.3474]], "relaxed_in": "SCAN", "starting_structure": "a measured one from the Crystallography Open Database"}, "notes_on_the_results": {"notes": ["Elastic constants in GPa (atoms relaxed under strains of about 1%): C₁₁ = 295, C₁₂ = 77.4, C₄₄ = 94.2.", "A polycrystal, by Hill's mean: bulk modulus 150 GPa, shear modulus 99.8 GPa, Young's modulus 245 GPa, Poisson's ratio 0.23."]}, "run_times": {"this_calculation": ["The learned potential PET-OMat, finite-difference Hessian to precondition DFT's relaxation, 2 runs (16 atoms): 11 to 12 s each on 4 vCPUs (AMD EPYC).", "VASP, SCAN relaxation in a fixed cell for the elastic constants, 2 runs (16 atoms, 8×8×8 k-mesh, 3 steps): 25 to 33 min each on 32 vCPUs (AMD EPYC).", "Together these used 31 vCPU-hours."]}}